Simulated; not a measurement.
{"formula": "SrFe4O8", "space_group": "P-1", "property": "a calculation that gave no result", "of": {"calculation": "magnetocrystalline anisotropy", "settings": {"functional": "r2SCAN", "self-consistent": false}}, "method": {"name": "magnetocrystalline anisotropy, for the crystal as relaxed in r²SCAN+U (U = 2.5 eV on Fe)", "program": "dft"}, "notes": ["The remaining notes are on the crystal's structure and ground state.", "In our tests on oxides, the gap in r²SCAN with a U missed measured ones by 0.5 eV on average, and was about as often too wide as too narrow.", "r²SCAN+U can choose the wrong magnetic order, or give one to a crystal that really has none."], "caution": "The crystal's structure or ground state is in some doubt; see the notes after the results.", "structure": {"cell": {"a": 5.832, "b": 5.946, "c": 6.798, "alpha": 65.11, "beta": 65.23, "gamma": 60.85}, "sites": [["Sr", "1a", 0, 0, 0], ["Fe", "1b", 0, 0, 0.5], ["Fe", "1f", 0.5, 0, 0.5], ["Fe", "1g", 0, 0.5, 0.5], ["Fe", "1h", 0.5, 0.5, 0.5], ["O", "2i", 0.2136, 0.1979, 0.3297], ["O", "2i", 0.2157, 0.7014, 0.3244], ["O", "2i", 0.2602, 0.2821, 0.6695], ["O", "2i", 0.2621, 0.7851, 0.6711]], "relaxed_in": "r²SCAN+U (U = 2.5 eV on Fe)", "starting_structure": "a guess, made by putting other elements into another crystal's structure, and relaxing or resizing it with learned potentials"}, "ground_state": {"method": "r²SCAN+U", "program": "dft", "energy_above_hull_meV_per_atom": 126, "magnetic_order": "ferrimagnetic"}, "notes_on_the_results": {"notes": ["The anisotropy is not settled, since the spins' response to spin–orbit coupling comes out unstable. An unstable response may be the method's fault, or the calculated collinear order may be no minimum.", "The remaining notes are on the crystal's structure and ground state.", "The crystal's relaxation began in space group R-3m with 13 atoms in the primitive cell, and didn't keep that symmetry.", "Its opposed Fe moments are equal, as in an antiferromagnet, and it counts as ferrimagnetic only because no symmetry relates their sites.", "The pattern of the opposed spins is in doubt, since the order that was lowest in rougher runs seems to lack a change of structure by which the ground state gained."]}, "run_times": {"this_calculation": ["r²SCAN single point with force-theorem magnetic anisotropy, stopped by an error, 3 runs (13 atoms, 100 k-points, spin-polarised): 41 to 88 s each on 16 vCPUs (AMD EPYC), summing to 2.9 min."]}}